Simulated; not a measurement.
{"formula": "Ta2Pd", "space_group": "Fmmm", "property": "optical response and colour of a metal", "method": {"name": "r²SCAN", "program": "dft", "known_error": "In our tests on 21 metals, its reflectance near 633 nm missed the measured one by 4 percentage points in the median, but by 19 to 28 in copper, TiN and AuAl₂, and in an earlier test by 38 in VN."}, "notes": ["The spectrum is that of independent particles, without local fields or spin–orbit coupling. The free electrons' damping isn't calculated, but taken as 0.1 eV. The transitions between bands are smeared by 0.1 eV, and their lifetimes, which would smooth peaks and dips, are left out.", "A reflectance is a flat surface's at normal incidence, and the colour is that of its mirror reflection in daylight. They and ε are means over polarisations. The film is free-standing and has that mean ε, and the sunlight is AM1.5G. The sphere is far smaller than the wavelength, and a value for a range is a mean over photon energy.", "The lowest plasmon is taken as the first energy at which ε₁ rises through zero with an ε₂ under 2, or under 5 if that zero is sharp. The strongest peak of energy loss can lie far higher. Over 8 eV ε₁ often grazes zero, so the plasmon can be many eV wide, and another zero could have counted. Its energy hasn't been tested against measurement."], "structure": {"cell": {"a": 3.647, "b": 4.288, "c": 12.846}, "sites": [["Ta", "8i", 0, 0, 0.3368], ["Pd", "4a", 0, 0, 0]], "relaxed_in": "r²SCAN", "starting_structure": "a calculated one, made by putting other elements into a structure from the Materials Project or the Crystallography Open Database and relaxing it with the learned potential PET-OMat"}, "values": {"unscreened_plasma_energy_of_free_electrons_eV": 5.78, "least_unscreened_plasma_energy_over_polarisations_eV": 5.02, "polarisation_of_plasmon_and_onset": "along a", "lowest_plasmon_eV": 15.69, "interband_onset_eV": null, "reflectance_percent": {"450 nm": 56, "550 nm": 61, "633 nm": 61, "650 nm": 62}, "permittivity_at_633_nm": {"ε1": -3.2, "ε2": 27}, "interband_ε2": {"0.5 eV": 59, "0.75 eV": 42, "1 eV": 35, "1.25 eV": 34, "1.5 eV": 34, "2 eV": 27, "3 eV": 16, "5 eV": 14}, "plasmonic_quality_−ε1/ε2_at_633_nm": 0.12, "colour_CIELAB": {"L*": 82, "a*": -1, "b*": 4, "C*": 4}, "sunlight_absorbed_by_an_opaque_piece_percent": 36, "daylight_through_a_10_nm_film_percent": 17, "width_of_hyperbolic_range_eV": 0.0, "absorption_of_a_small_sphere_in_water_um2_per_um3": {"400 to 700 nm": 13, "700 to 1350 nm": 4.0}, "mean_interband_ε2_from_800_to_2500_nm": 39}, "ground_state": {"method": "r²SCAN", "program": "dft", "energy_above_hull_meV_per_atom": 36, "magnetic_order": "none"}, "notes_on_the_results": {"notes": ["The free electrons' plasma energy is 5.78 eV (6.9 along a, 5.0 along b and 5.3 along c). The plasmon is given for light polarised along a, where the crystal conducts best. That polarisation's ε₁ first rises through zero at 3.10 eV, but with an ε₂ of 15 that is too damped to count as a plasmon. The lowest zero that is sharp, or has little loss, is the plasmon at 15.69 eV.", "Up to 8 eV, the mean ε₂ of the transitions between bands has a local peak of 15 at 4.8 eV. For light polarised along a, the ε₂ of the transitions between bands is already over 1 at 0.3 eV, the lowest energy that is looked at, so no onset is given. A clear window, in which it stays under 1 just above the plasmon, is looked for only where the plasmon lies under 5 eV.", "At 633 nm, by axis, ε is −5.8 + 22i along a, −5.9 + 29i along b and 2.0 + 32i along c. Depending on the polarisation, it reflects 61% along a, 63% along b and 60% along c, a contrast of 3 points.", "The absorption of a small sphere of it in water has no strong, clear peak between 0.5 and 5 eV, but rises to 37 μm² per μm³ by 5 eV. The sphere's plasmon needs ε₁ near −3.5 and a small ε₂.", "From 1.09 eV to 2.11 eV, ε₁ is negative for one polarisation and positive for another, and that is the widest of several such stretches. But to count as hyperbolic it has to be larger in size than ε₂ in both, and no such range is 0.05 eV wide. Within that stretch it comes nearest at 1.40 eV, where ε is −14 + 32i along a, −1.3 + 42i along b and 11 + 30i along c.", "The remaining notes are on the crystal's structure and ground state.", "The crystal lies 36 meV per atom above another structure of this formula, one from OQMD in space group P4/nmm."]}, "run_times": {"this_property": ["r²SCAN single point with independent-particle optics (3 atoms, 1,125 k-points, 54 bands, k·p interpolation between the k-points): 52 s on 4 vCPUs (AMD EPYC)."]}}